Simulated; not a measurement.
{"formula": "Ca2Pd3CuAl4", "space_group": "P-4m2", "property": "electric field gradients and quadrupole couplings", "method": {"name": "r²SCAN", "program": "our DFT code", "known_error": "In our tests on 74 crystals, 83 quadrupole couplings of various elements lay typically 10% from the measured ones, and within 25% four times in five, though small ones can be far off."}, "notes": ["The gradients are for atoms at rest. Vzz is the tensor's principal value of largest size. A coupling is the size of eQVzz/h, for the isotope's tabulated quadrupole moment Q (Stone, IAEA, INDC(NDS)-0833, 2021). A site's number counts its element's sites in the structure's order."], "caution": "Some of these results are doubtful; see the notes after them.", "structure": {"cell": {"a": 4.331, "c": 9.969}, "sites": [["Ca", "2g", 0, 0.5, 0.2417], ["Pd", "1a", 0, 0, 0], ["Pd", "2g", 0, 0.5, 0.6325], ["Cu", "1b", 0.5, 0.5, 0], ["Al", "1c", 0.5, 0.5, 0.5], ["Al", "1d", 0, 0, 0.5], ["Al", "2g", 0, 0.5, 0.8817]], "relaxed_in": "r²SCAN", "starting_structure": "a calculated one from the Alexandria database"}, "values": {"sites": {"Ca": {"Vzz_1e21_V_per_m2": 0.94, "asymmetry": 0.18, "isotope": "43Ca", "quadrupole_coupling_size_MHz": 0.926, "highest_NQR_line_MHz": 0.198}, "Pd1": {"Vzz_1e21_V_per_m2": 7.36, "asymmetry": 0.0, "isotope": "105Pd", "quadrupole_coupling_size_MHz": 117, "highest_NQR_line_MHz": 35.2}, "Pd2": {"Vzz_1e21_V_per_m2": -0.07, "asymmetry": 0.99, "isotope": "105Pd", "quadrupole_coupling_size_MHz": 1.04, "highest_NQR_line_MHz": 0.275}, "Cu": {"Vzz_1e21_V_per_m2": 3.43, "asymmetry": 0.0, "Vzz_axis": "along c", "isotope": "63Cu", "quadrupole_coupling_size_MHz": 18.2, "highest_NQR_line_MHz": 9.11}, "Al1": {"Vzz_1e21_V_per_m2": 0.33, "asymmetry": 0.0, "isotope": "27Al", "quadrupole_coupling_size_MHz": 1.18, "highest_NQR_line_MHz": 0.353}, "Al2": {"Vzz_1e21_V_per_m2": 0.13, "asymmetry": 0.0, "isotope": "27Al", "quadrupole_coupling_size_MHz": 0.457, "highest_NQR_line_MHz": 0.137}, "Al3": {"Vzz_1e21_V_per_m2": 0.63, "asymmetry": 0.3, "isotope": "27Al", "quadrupole_coupling_size_MHz": 2.23, "highest_NQR_line_MHz": 0.659}}}, "ground_state": {"method": "r²SCAN", "program": "our DFT code", "energy_above_hull_meV_per_atom": 52, "magnetic_order": "none"}, "notes_on_the_results": {"notes": ["By Löwdin's projections, Cu's d orbitals hold 9.73 electrons, and dxy + dx²−y² − (dxz + dyz)/2 − dz² is −0.02, with z along the axis of Vzz. These counts move charge from anions to cations, so they compare only between sites with like neighbours, and to about 0.03 electron. A positive imbalance makes Vzz more positive, but uneven p orbitals, which aren't counted, often outweigh it.", "The gradient at Pd1 and Pd2 is what is left of large parts that cancel. In our repeats of gradients over 0.3 × 10²¹ V/m² that passed our other checks, our DFT code's and VASP's sizes differed by over a quarter at 3 of 36 sites of Pd and 12 of 55 of Pt.", "At Ca, Pd1, Pd2, Al1, Al2 and Al3, a coarser mesh of k-points may change the gradient by up to a quarter, or by 0.04 × 10²¹ V/m² where it is small.", "Where the asymmetry is near 1, Vzz's sign and axis say little."]}, "run_times": {"this_property": ["Our DFT code, r²SCAN single point with electric field gradients (10 atoms, 2,250 k-points): 25 s on 16 vCPUs (AMD EPYC).", "Our DFT code, r²SCAN single point with electric field gradients (10 atoms, 968 k-points): 57 s on 4 vCPUs (Intel Xeon).", "Our DFT code, r²SCAN single point (10 atoms, 486 k-points): 34 s on 4 vCPUs (AMD EPYC).", "Together these used 13 vCPU-minutes."]}}